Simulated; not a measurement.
{"formula": "Ti2MnPtSb2", "space_group": "R3m", "property": "Bader charges", "method": {"name": "r²SCAN, with Bader's analysis of the density", "program": "our DFT code", "known_error": "In our tests on over 100 crystals, our DFT code's and VASP's mean charges of an element differed by 0.01 e in the median, and by about 0.3 e at most, in perchlorates, where our DFT code's match a calculation with all the electrons."}, "notes": ["Sites are numbered by element in the order of the structure's list, and are given only where an element's atoms differ by 0.05 e or more.", "A Bader charge is not an oxidation state: in a salt it's usually smaller, and in an alloy it also counts how the atoms share the space.", "Our own script averages the atoms' charges, and gives any maximum of the density on a bond between two like atoms of a non-metal or metalloid to those atoms.", "Electrons between the atoms, as in an electride, count as an atom's unless the density has a maximum there.", "The values leave out spin–orbit coupling.", "The remaining notes are on the crystal's structure and ground state.", "r²SCAN can give a metal moments that are too large, or that the real one lacks, and can choose the wrong order."], "caution": "The crystal's structure or ground state is in some doubt; see the notes after the results.", "structure": {"cell": {"a": 4.331, "c": 21.316}, "sites": [["Ti", "3a", 0, 0, 0], ["Ti", "3a", 0, 0, 0.4942], ["Mn", "3a", 0, 0, 0.1206], ["Pt", "3a", 0, 0, 0.624], ["Sb", "3a", 0, 0, 0.2416], ["Sb", "3a", 0, 0, 0.751]], "relaxed_in": "r²SCAN", "starting_structure": "a calculated one, made by putting other elements into a structure from the Materials Project or the Crystallography Open Database and relaxing it with the learned potential PET-OMat"}, "values": {"mean_charges_e": {"Ti": 1.32, "Mn": -0.34, "Pt": -1.57, "Sb": -0.36}, "charges_of_unlike_sites_e": {"Ti1": 1.42, "Ti2": 1.22, "Sb1": -0.14, "Sb2": -0.58}, "mean_basin_volumes_Å3": {"Ti": 11.8, "Mn": 15.3, "Pt": 24.8, "Sb": 25.8}}, "ground_state": {"method": "r²SCAN", "program": "our DFT code", "energy_above_hull_meV_per_atom": 11, "magnetic_order": "ferrimagnetic", "kind_of_order_is_decided_in_this_method": false}, "notes_on_the_results": {"notes": ["The remaining notes are on the crystal's structure and ground state.", "The magnetic order is undecided, since the lowest states are too close to rank with confidence."]}, "run_times": {"this_property": ["Our DFT code, r²SCAN single point with Bader charges (6 atoms, 864 k-points, spin-polarised): 2.1 min on 4 vCPUs (AMD EPYC)."]}}